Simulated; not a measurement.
{"formula": "Ti2RhAu", "space_group": "P4/mmm", "property": "altermagnetism and spin splitting", "method": {"name": "r²SCAN", "program": "dft", "known_error": "Its classing of a given order agreed with a second analysis for all 137 antiferromagnets in our tests, so it is as sure as the calculated order and structure."}, "notes": ["The values leave out spin–orbit coupling.", "The remaining notes are on the crystal's structure and ground state.", "r²SCAN can give a metal moments that are too large, or that the real one lacks, and can choose the wrong order."], "structure": {"cell": {"a": 2.934, "c": 7.358}, "sites": [["Ti", "2g", 0, 0, 0.2313], ["Rh", "1c", 0.5, 0.5, 0], ["Au", "1d", 0.5, 0.5, 0.5]], "relaxed_in": "r²SCAN", "starting_structure": "a calculated one from the Alexandria database"}, "values": {"is_altermagnet": false, "largest_spin_moment_within_a_sphere_μB": 0.6}, "ground_state": {"method": "r²SCAN", "program": "dft", "energy_above_hull_meV_per_atom": 48, "magnetic_order": "antiferromagnetic"}, "notes_on_the_results": {"notes": ["In the calculated order, spins are parallel out to 2.93 Å, and opposed in all of the Ti–Ti pairs at 3.40 Å and in none at 3.95 Å. The real crystal's pattern can be another.", "It isn't an altermagnet, since a translation takes one spin's atoms to the other's, which makes the two spins' bands the same at every k-point. None of the orders that were searched is one."]}}